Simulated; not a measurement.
{"formula": "La2RuRh3Si4", "space_group": "P-4m2", "property": "vacancy", "of": {"defect": "Rh vacancy", "site": ["Rh", "1c", 0.5, 0.5, 0.5], "charge": 0}, "method": {"name": "r²SCAN supercell, relaxed in a fixed cell", "program": "dft", "known_error": "In 25 pure metals the vacancy's energy was 0.3 eV from the measured one on average and up to 1.1 eV off; no alloy or metallic compound was checked, and of magnetic compounds only two oxides, whose O vacancies were 0.3 and 0.9 eV too high."}, "notes": ["It is in a supercell of 50 atoms that repeats every 9.3 Å.", "In the compound the chemical potential of Rh is at most its element's, and wherever it is lower, the vacancy costs less by as much.", "An element's sites are numbered in the order in which the structure lists them."], "structure": {"cell": {"a": 4.151, "c": 10.26}, "sites": [["La", "2g", 0, 0.5, 0.2472], ["Ru", "1a", 0, 0, 0], ["Rh", "1b", 0.5, 0.5, 0], ["Rh", "1c", 0.5, 0.5, 0.5], ["Rh", "1d", 0, 0, 0.5], ["Si", "2g", 0, 0.5, 0.6196], ["Si", "2g", 0, 0.5, 0.8858]], "relaxed_in": "r²SCAN", "starting_structure": "a guess, made by putting other elements into another crystal's structure, and relaxing or resizing it with learned potentials"}, "values": {"formation_energy_with_its_atom_put_in_its_element_eV": 2.65, "the_same_with_no_atom_moved_eV": 2.95, "element_as": "fcc Rh (space group Fm-3m)", "change_of_net_moment_muB": 0.0}, "ground_state": {"method": "r²SCAN", "program": "dft", "energy_above_hull_meV_per_atom": 0, "magnetic_order": "none"}, "notes_on_the_results": {"notes": ["Of the sites that DFT relaxed, the cheapest is Rh2.", "Relaxing moves the nearest atoms: 4 Si by 0.16 Å inwards.", "A learned potential (PET-OMat) gave DFT its first guesses, and found no other low minimum by pushing the atoms around this vacancy. Also relaxed: Rh3, 0.14 eV higher (its largest move is Si's 0.19 Å); Rh1, 0.58 eV higher (its largest move is Si's 0.24 Å). Part of that comparison is only on the relaxation's coarser k-points."]}, "run_times": {"this_property": ["The learned potential PET-OMat, relaxations of a supercell with a vacancy (49 atoms, 3 defect positions): 51 s on 16 vCPUs (AMD EPYC).", "r²SCAN relaxation in a fixed cell, 4 runs (18 k-points): from 35 s (50 atoms, 4 steps) to 88 s (49 atoms, 5 steps) on 16 vCPUs, summing to 4.1 min.", "r²SCAN single point, 12 runs: from 33 s (49 atoms, 18 k-points) to 8.4 min (49 atoms, 200 k-points) on 16 vCPUs, summing to 28 min.", "r²SCAN single point (10 atoms, 90 k-points): 19 s on 4 vCPUs (Intel Xeon).", "Together these used 8.8 vCPU-hours.", "Its runs, timed or not, include those on the perfect crystal, but not any shared ones behind its element's energy."]}}